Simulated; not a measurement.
{"formula": "Nb0.75Mo0.25Pt", "space_group": "Pmma", "property": "random alloy", "of": {"alloy": "Nb1-xMoxPt", "x": 0.25}, "method": {"name": "r²SCAN on a special quasirandom cell of 64 atoms, at 0 K and without the entropy of mixing", "program": "The DFT code, and icet 4.0 for the arrangement", "known_error": "We have no test on such alloys, and in our tests on eight alloys of two metals, the mixing energy missed the measured or fitted one by 17 meV per atom on average, and by 48 in Cu–Au."}, "notes": ["The cell's spins were started in the antiferromagnetic order that was found for NbPt. No other start was tried, so a lower state may exist, and a real alloy's spins may be disordered. The mixing energy is taken from each end member's own lowest state, which for MoPt has no moments.", "In our tests on metals, r²SCAN made strong magnets' moments 14% too large on average, and gave moments to many that have no magnetic order, which can also shift a mixing energy.", "The distances are means over each shared site's 12 nearest atoms.", "The formation energy is relative to bcc Nb, bcc Mo and fcc Pt."], "structure": {"cell": {"a": 4.583, "b": 2.775, "c": 5.011}, "sites": [[{"Nb": 0.75, "Mo": 0.25}, "2e", 0.25, 0, 0.1738], ["Pt", "2f", 0.25, 0.5, 0.6711]], "relaxed_in": "r²SCAN", "starting_structure": "one between the relaxed NbPt and MoPt, both begun in the structure of NbPt, which is a calculated one from the Materials Project"}, "values": {"mixing_energy_meV_per_atom": -12.2, "interaction_parameter_eV_per_shared_site": -0.131, "formation_energy_eV_per_atom": -0.618, "net_spin_moment_μB_per_atom": 0.0, "mean_sizes_of_spin_moments_in_atomic_spheres_μB": {"Nb": 0.06}, "density_g_per_cm3": 15.04, "volume_Å3_per_atom": 15.94, "volume_above_vegards_law_percent": -0.4, "mean_nearest_neighbour_distances_Å": {"Nb–Nb": 2.86, "Nb–Mo": 2.79, "Nb–Pt": 2.83, "Mo–Mo": 2.76, "Mo–Pt": 2.82}}, "ground_state": {"method": "r²SCAN", "program": "dft", "energy_above_hull_meV_per_atom": 25}, "notes_on_the_results": {"notes": ["Among measured and predicted phases the hull is of NbPt (P4/mmm), NbPt2 (Immm) and Mo, and lies 37 meV per atom below the end members in this structure, from which the mixing energy is taken.", "The mixing energy takes the end members on the cell's own k-points, and would be −11.9 meV per atom with them on their usual meshes. In our tests on small cells of metals, the k-points left errors of up to 4 meV per atom in the mixing energy.", "The structure is the supercell's average, in NbPt's symmetry, and the atoms lie up to 0.10 Å from its sites. A learned potential took the relaxation's first steps, and DFT finished it."]}, "run_times": {"this_property": ["r²SCAN single point, 14 runs: from 6 s (4 atoms, 144 k-points, spin-polarised) to 49 s (8 atoms, 1,512 k-points, spin-polarised) on 4 vCPUs, summing to 4.4 min.", "r²SCAN single point, 4 runs (8 atoms, spin-polarised, light settings): from 10 s to 19 s (both of those: 360 k-points) on 16 vCPUs (AMD EPYC), summing to 52 s.", "r²SCAN relaxation, 4 runs: from 6 s (4 atoms, 600 k-points, spin-polarised, 5 steps) to 31 s (4 atoms, 3,060 k-points, spin-polarised, 5 steps) on 16 vCPUs, summing to 81 s.", "r²SCAN relaxation, 3 runs: from 11 s (4 atoms, 600 k-points, 5 steps) to 38 s (8 atoms, 300 k-points, spin-polarised, 5 steps) on 4 vCPUs, summing to 72 s.", "r²SCAN relaxation (4 atoms, 3,024 k-points, spin-polarised, 5 steps): 5 s on one H100 GPU.", "r²SCAN single point with band energies (8 atoms, 1,512 k-points, bands at 294 k-points, spin-polarised): 98 s on 4 vCPUs (Intel Xeon Platinum 8375C).", "r²SCAN single point with density of states (8 atoms, 192 k-points, 1,536-point k-mesh for the density of states, spin-polarised): 4 s on one H100 GPU.", "r²SCAN+SOC single point with density of states (8 atoms, 192 k-points, 1,536-point k-mesh for the density of states): 16 s on one H100 GPU.", "The learned potential PET-MAD, first guess at the structure, which DFT may not use (4 atoms): 9 s on 4 vCPUs (Intel Xeon).", "r²SCAN single point, 12 runs: from 9 s (4 atoms, 144 k-points, spin-polarised) to 66 s (4 atoms, 1,920 k-points) on 4 vCPUs (Intel Xeon), summing to 4.6 min.", "r²SCAN single point, 2 runs (spin-polarised): 63 s (8 atoms, 960 k-points) and 48 min (64 atoms, 120 k-points) on 16 vCPUs (Intel Xeon).", "r²SCAN relaxation (4 atoms, 600 k-points, 5 steps): 17 s on 4 vCPUs (Intel Xeon).", "r²SCAN relaxation, 3 runs: from 17 s (4 atoms, 3,520 k-points, 6 steps) to 39 min (64 atoms, 4×4×4 k-mesh, spin-polarised, 4 steps) on 16 vCPUs, summing to 59 min.", "r²SCAN single point with band energies (4 atoms, 672 k-points, bands at 558 k-points): 20 s on 4 vCPUs (Intel Xeon).", "The learned potential PET-OMat, relaxations of the shaken end members, with the choice of their supercell (64 atoms): 19 s on 4 vCPUs (Intel Xeon).", "icet and the learned potential PET-OMat, search for a special quasirandom structure, and its relaxation to start DFT from (64 atoms): 22 s on 4 vCPUs (Intel Xeon).", "r²SCAN relaxation, unconverged (64 atoms, 4×4×4 k-mesh, spin-polarised, 6 steps): 50 min on 32 vCPUs (AMD EPYC).", "Together these used 57 vCPU-hours and 25 s of an H100.", "Of these, the runs added for a random alloy's supercell (methods run: r²SCAN, a learned potential) used 57 vCPU-hours and 5 s of an H100.", "A calculation may also rest on runs that weren't added for it.", "Its runs, timed or not, include those on its pure end members."]}}